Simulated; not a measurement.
{"formula": "CuIn2F8", "space_group": "C2/m", "property": "relaxed structure and formation energy", "method": {"name": "r²SCAN+U (U = 3 eV on Cu)", "program": "dft", "known_error": "On oxides, oxysalts and halides of mono- and divalent Cu in our tests, each left out of the fit of its elements' energies, it missed measured formation enthalpies by 0.02 eV per atom on average. Its competing phases and elements may have used any of our builds. Put on one zero, their energies agreed within 0.13 meV per atom in nine of ten, but about one magnetic run in fifty ended in another state."}, "notes": ["A learned potential took the relaxation's first steps, and DFT finished it. No distortion of lower symmetry was looked for, except any that an order of spins or orbitals brings, so the crystal may be unstable against one.", "The hull is built from a list of measured and predicted phases of these elements, in the same method. Most of those were relaxed by a learned potential and then loosely by DFT, which in a few left the potential's cell as it was.", "The energies of the metals with a U, and of O₂, F₂ and Cl₂, each have a shift that is fitted to measured formation enthalpies.", "A label such as F1 counts that element's sites, in the structure's order.", "The formation energy is relative to Cu's fitted energy, tetragonal In and F₂'s fitted energy.", "Our list of phases has no other structure of this formula, so none was compared.", "Its gap is called direct or indirect in the zone of the magnetic cell, which is twice as large as the crystal's primitive cell and folds its bands.", "In our tests on five chlorides and bromides, the gap in r²SCAN with a U was up to 1.5 eV too narrow. We have tested no fluoride, whose gap may be several eV too narrow.", "r²SCAN+U can choose the wrong magnetic order, or give one to a crystal that really has none."], "caution": "Some of these results are doubtful; see the notes after them.", "values": {"formation_energy_eV_per_atom": -2.537, "energy_above_hull_meV_per_atom": 26, "band_gap_eV": 2.99, "gap_is_direct": false, "least_direct_gap_eV": 3.15, "density_g_per_cm3": 5.33, "volume_Å3_per_atom": 12.62, "magnetic_order": "antiferromagnetic", "kind_of_order_is_decided_in_this_method": true, "net_moment_μB_per_formula_unit": 0.0, "dimensions_of_bonding": 3, "is_polar": false, "nearest_neighbours_Å": {"Cu–F": 1.85, "In–F": 2.06}, "neighbours": {"Cu": "6 F (2 at 1.85 and 4 at 2.11 Å, the nearest two 180° apart) [CuF₆ octahedron, uneven bonds, angles 76 to 104°]", "In": "7 F at 2.06 to 2.21 Å", "F1": "1 Cu at 1.85 Å and 1 In at 2.06 Å (Cu–F–In 174°)", "F2": "2 In at 2.12 and 2.13 Å (107° apart)", "F3": "1 Cu at 2.11 Å and 2 In at 2.14 and 2.21 Å"}, "shortest_distances_of_other_pairs_Å": {"In–In": 3.41, "Cu–In": 3.44}, "lowest_mixture_of_other_formulas": [{"formula": "InF3", "space_group": "R-3c", "share_of_atoms": 0.727, "formation_energy_eV_per_atom": -2.82, "structure_is_from": "the Materials Project"}, {"formula": "CuF2", "space_group": "P2_1/c", "share_of_atoms": 0.273, "formation_energy_eV_per_atom": -1.878, "structure_is_from": "the Materials Project"}], "energy_above_that_mixture_meV_per_atom": 26}, "structure": {"cell": {"a": 8.78, "b": 6.645, "c": 4.91, "beta": 104.29}, "sites": [["Cu", "2a", 0, 0, 0], ["In", "4i", 0.3196, 0, 0.5717], ["F", "4i", 0.1433, 0, 0.7802], ["F", "4i", 0.4343, 0, 0.2398], ["F", "8j", 0.1496, 0.1959, 0.2831]], "relaxed_in": "r²SCAN+U (U = 3 eV on Cu)", "before_relaxation": {"source": "a calculated one from the Alexandria database", "space_group": "C2/m", "cell": {"a": 8.877, "b": 6.757, "c": 5.03, "beta": 103.85}, "sites": [["Cu", "2a", 0, 0, 0], ["In", "4i", 0.3188, 0, 0.5685], ["F", "4i", 0.1487, 0, 0.7924], ["F", "4i", 0.4364, 0, 0.243], ["F", "8j", 0.1483, 0.1945, 0.2888]]}}, "notes_on_the_results": {"notes": ["Through its 6 F, Cu shares edges with 2 In, and corners with 6 In. Through its 7 F, In shares edges with 1 Cu and 3 In, and corners with 3 Cu.", "Occupations of the d shells' natural orbitals, out of 1 for each spin, with U = 3 eV on Cu: Cu, majority 1.00, 0.99 × 4 and minority 1.00 × 3, 0.99, 0.18.", "The electrons with a U may settle in several states, and this is the lowest that a search found in this cell."]}, "run_times": {"relaxation_and_ground_state": ["The learned potential PET-MAD, first guess at the structure, which DFT may not use (11 atoms): 16 s on 4 vCPUs (AMD EPYC).", "r²SCAN+U single point, 12 runs: from 8 s (11 atoms, 48 k-points, light settings) to 24 s (11 atoms, 64 k-points, spin-polarised) on 4 vCPUs (Intel Xeon), summing to 3.1 min.", "r²SCAN+U single point, 5 runs (spin-polarised): from 5 s (22 atoms, 24 k-points, light settings) to 21 s (22 atoms, 160 k-points) on 16 vCPUs, summing to 74 s.", "r²SCAN+U search for the lowest filling of the orbitals, 2 runs (spin-polarised, light settings): 17 s (11 atoms, 3×3×3 k-mesh) and 29 s (22 atoms, 15 k-points) on 4 vCPUs (Intel Xeon).", "r²SCAN+U relaxation (11 atoms, 64 k-points, spin-polarised, 5 steps): 18 s on 16 vCPUs (Intel Xeon).", "r²SCAN+U single point with band energies, 2 runs (22 atoms, 160 k-points, spin-polarised): 44 s (bands at 41 k-points) and 85 s (bands at 93 k-points) on 16 vCPUs (Intel Xeon).", "Together these used 75 vCPU-minutes."]}}